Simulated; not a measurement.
{"formula": "C22H22CoN8O6S2", "space_group": "P-1", "property": "effective masses", "method": {"name": "r²SCAN+rVV10 without spin–orbit coupling or phonons, as the bare bands' conductivity masses, averaged over each edge's carriers at 300 K", "program": "The DFT code and BoltzTraP2 26.3.1", "known_error": "We have no test on magnets or on bands as narrow as its electrons' and holes', whose masses depend strongly on the functional, and whose real carriers often hop as small polarons."}, "notes": ["A carrier's mass is the harmonic mean over directions.", "The distance to the next band is the least at one k-point, among the states within 0.1 eV of the edge.", "A density-of-states mass is that of one band with both spins which would hold as many carriers.", "The moments are held in their order, which a real crystal may have lost at 300 K. Another order, even of nearly the same energy, can halve or double a heavy mass.", "Values are capped at 50 mₑ. A heavier mass is only rough, and the interpolation's noise can make it far too light.", "Coordinates of k are in the reciprocal axes of the conventional cell.", "The remaining notes are on the crystal's structure and ground state.", "Without a U, the gap in r²SCAN+rVV10 of a compound with moments on an open d shell can be several times too narrow.", "r²SCAN+rVV10 can choose the wrong magnetic order, or give one to a crystal that really has none."], "caution": "Some of these results are doubtful; see the notes after them.", "structure": {"cell": {"a": 7.833, "b": 9.587, "c": 9.88, "alpha": 59.88, "beta": 85.89, "gamma": 75.34}, "sites": [["Co", "1a", 0, 0, 0], ["C", "2i", 0.16, 0.174, 0.6856], ["C", "2i", 0.1366, 0.9377, 0.7236], ["C", "2i", 0.1793, 0.2522, 0.008], ["C", "2i", 0.1877, 0.0209, 0.5742], ["C", "2i", 0.2458, 0.609, 0.6227], ["C", "2i", 0.2577, 0.5947, 0.4909], ["C", "2i", 0.3297, 0.9994, 0.1583], ["C", "2i", 0.4116, 0.1007, 0.1746], ["C", "2i", 0.397, 0.5554, 0.7216], ["C", "2i", 0.4224, 0.5282, 0.4498], ["C", "2i", 0.4419, 0.5141, 0.3124], ["O", "2i", 0.1426, 0.4684, 0.2694], ["O", "2i", 0.171, 0.7528, 0.1407], ["O", "2i", 0.3253, 0.5669, 0.0463], ["N", "2i", 0.1189, 0.0347, 0.7917], ["N", "2i", 0.1842, 0.0953, 0.0538], ["N", "2i", 0.2026, 0.1704, 0.5527], ["N", "2i", 0.3144, 0.2599, 0.0785], ["H", "2i", 0.0825, 0.361, 0.9251], ["H", "2i", 0.1577, 0.2788, 0.7001], ["H", "2i", 0.1126, 0.8154, 0.7875], ["H", "2i", 0.1183, 0.6595, 0.6523], ["H", "2i", 0.1404, 0.6358, 0.4163], ["H", "2i", 0.2161, 0.2713, 0.448], ["H", "2i", 0.2135, 0.989, 0.4832], ["H", "2i", 0.3356, 0.3669, 0.0656], ["H", "2i", 0.3653, 0.8658, 0.2125], ["H", "2i", 0.3873, 0.5677, 0.8251], ["H", "2i", 0.4712, 0.9244, 0.7579], ["S", "2i", 0.2565, 0.5812, 0.1811]], "relaxed_in": "r²SCAN+rVV10", "starting_structure": "a measured one from the Crystallography Open Database"}, "values": {"electron_mass_mₑ": "over 50", "electron_masses_by_direction_mₑ": {"at 8° from [1−11]": 22, "at 22° from [11−1]": "over 50", "at 9° from [011]": "over 50"}, "electron_density_of_states_mass_mₑ": 10, "effective_density_of_conduction_states_at_300_K_per_cm3": 8.5e+20, "conduction_bottom_at": "zone-boundary point k = (0.5, 0, −0.5)", "distance_to_the_next_conduction_band_of_its_spin_eV": 0.1, "distance_to_the_conduction_bottom_of_the_other_spin_eV": 0.11, "hole_mass_mₑ": "over 50", "hole_masses_by_direction_mₑ": {"at 18° from the normal to the ac plane": "over 50", "at 11° from c": "over 50", "at 2° from the normal to the bc plane": "over 50"}, "hole_density_of_states_mass_mₑ": 14, "effective_density_of_valence_states_at_300_K_per_cm3": 1.3e+21, "valence_top_at": "zone-boundary point k = (0, 0.5, 0)", "distance_to_the_next_valence_band_of_its_spin_eV": 0.08, "distance_to_the_valence_top_of_the_other_spin_eV": 0.18}, "ground_state": {"method": "r²SCAN+rVV10", "program": "dft", "energy_above_hull_meV_per_atom": 222, "magnetic_order": "ferromagnetic", "kind_of_order_is_decided_in_this_method": false}, "notes_on_the_results": {"notes": ["The conduction band comes within 0.02 eV of its bottom at the zone-boundary point k = (0.5, 0.5, 0) too.", "Electrons, whose edge lies at the zone-boundary point k = (0.5, 0, −0.5): 21.8 mₑ at 8° from [1−11], 140 at 22° from [11−1] and 470 at 9° from [011], with a harmonic mean of 55. Their band comes within 0.02 eV of that edge at the zone-boundary point k = (0.5, 0.5, 0), where the gap counts as direct. Their density-of-states mass, that of one band with both spins which would hold as many carriers as all their valleys do, is 10.5 mₑ. At the edge's own wavevector, the next band of its spin lies 0.21 eV higher. Among the states within 0.1 eV of the edge, that vertical distance falls to about 0.10 eV. The other spin's edge lies about 0.11 eV higher.", "The valence band comes within 0.02 eV of its top at the zone-boundary point k = (0.5, 0.5, 0) too.", "Holes, whose edge lies at the zone-boundary point k = (0, 0.5, 0): 550 mₑ at 18° from the normal to the ac plane, 980 at 11° from c and 5100 at 2° from the normal to the bc plane, with a harmonic mean of 990. Their band comes within 0.02 eV of that edge at the zone-boundary point k = (0.5, 0.5, 0), where the gap counts as direct. Their density-of-states mass, that of one band with both spins which would hold as many carriers as all their valleys do, is 13.9 mₑ. At the edge's own wavevector, the next band of its spin lies 0.10 eV lower. Among the states within 0.1 eV of the edge, that vertical distance falls to about 0.08 eV. The other spin's edge lies about 0.18 eV lower.", "HSE06 puts the conduction bottom at zone-boundary point k = (0, 0, 0.5), so the electrons' masses may differ from these.", "HSE06 puts the valence top at zone-boundary point k = (0.5, 0, 0), so the holes' masses may differ from these.", "The gap of these bands, 1.74 eV, is well under HSE06's, 3.58, but HSE06 can overstate the gaps of such compounds, so either may be the nearer.", "The remaining notes are on the crystal's structure and ground state.", "The magnetic order is undecided, since the lowest states are too close to rank with confidence. The spins lie 7.8 Å or more apart and hardly couple, so they would be paramagnetic at all but the lowest temperatures."]}, "run_times": {"this_property": ["r²SCAN+rVV10 single point with band energies, 4 runs (61 atoms, 80 k-points, spin-polarised): from 2.2 min (bands at 58 k-points) to 3.9 min (bands at 320 k-points) on 16 vCPUs (AMD EPYC), summing to 12 min.", "BoltzTraP2, band interpolation and Boltzmann transport (61 atoms, 6 bands, 65 irreducible k-points): 3 s on 4 vCPUs (Intel Xeon).", "Together these used 3.2 vCPU-hours."]}}